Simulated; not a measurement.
{"formula": "MgAl2Si2", "space_group": "P-3m1", "property": "Bader charges", "method": {"name": "r²SCAN, with Bader's analysis of the density", "program": "our DFT code", "known_error": "In our tests on over 100 crystals, our DFT code's and VASP's mean charges of an element differed by 0.01 e in the median, and by about 0.3 e at most, in perchlorates, where our DFT code's match a calculation with all the electrons."}, "notes": ["A Bader charge is not an oxidation state: in a salt it's usually smaller, and in an alloy it also counts how the atoms share the space.", "Our own script averages the atoms' charges, and gives any maximum of the density on a bond between two like atoms of a non-metal or metalloid to those atoms.", "Electrons between the atoms, as in an electride, count as an atom's unless the density has a maximum there."], "values": {"mean_charges_e": {"Mg": 1.62, "Al": 1.89, "Si": -2.7}, "mean_basin_volumes_Å3": {"Mg": 6.7, "Al": 7.8, "Si": 36.5}}, "structure": {"cell": {"a": 4.065, "c": 6.668}, "sites": [["Mg", "1a", 0, 0, 0], ["Al", "2d", "1/3", "2/3", 0.3661], ["Si", "2d", "1/3", "2/3", 0.7543]], "relaxed_in": "r²SCAN", "starting_structure": "a calculated one from the Materials Project"}, "ground_state": {"method": "r²SCAN", "program": "our DFT code", "energy_above_hull_meV_per_atom": 38, "magnetic_order": "none"}, "run_times": {"this_property": ["Our DFT code, r²SCAN single point with Bader charges (5 atoms, 1,125 k-points): 8 s on 4 vCPUs (AMD EPYC)."]}}